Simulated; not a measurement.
{"material": "amorphous Sb₅Se₉₀Te₅", "family": "selector and phase-change alloys", "design": {"base": "Se", "second": "Te", "second_percent": 5, "third": "Sb", "third_percent": 5, "fourth": null, "fourth_percent": 0}, "nominal_atomic_percent": {"Sb": 5.0, "Se": 90.0, "Te": 5.0}, "method": "One cell of this glass, which learned potentials quenched from the melt and DFT then relaxed. One cell's values scatter about the glass's. The melts were cooled under a load, which was chosen to bring six trial glasses near their measured densities. So fast a quench leaves more disorder than a real glass has, and the composition may really crystallise or unmix. VASP then calculated the cells in r²SCAN+rVV10 at one k-point, without spin. A cell counts as relaxed if no force is over 0.15 eV/Å. A learned potential proposes how the ions follow a strain or a field, and directions in which it slides are pinned. That can leave one cell's modulus a fifth too high. The moduli are Voigt's averages, an upper bound. Neighbours are counted within 0.4 Å of the sum of their covalent radii but not across four-membered rings, and their means are over the atoms. The mean bond length averages each kind of bond's median. The formation energy is from the elements' crystals and molecules, whose runs had their own cutoff and k-meshes, with no correction. The electrons' responses are plain r²SCAN's. The spectrum is of independent electrons on a finer mesh, with the empty bands raised by HSE06's shift. Tauc's line is fitted where α is 100,000 to 400,000 per cm. The index is at 1550 nm, from that spectrum alone. The index leaves out the defects' absorption, below the Tauc gap or under 0.25 eV in r²SCAN. A nearly gapless cell's index can be a fifth from the others'.", "check_against_measurements": {"summary": "Against measurements on chalcogenide films and glasses, this method's mean error, and its root-mean-square error in a change, were: density 3% low and 4% (32 cases, and 1 with no value); Young's modulus 14% low and 20% (32 cases); index 7% high and 11% (18 cases); dielectric constant κ 4% high and 24% (8 cases, and 2 with no value); Tauc gap 22% low and 29% (27 cases). Over amorphous materials of all sorts, they were 1% high and 2% for 50 bond lengths, and 1% high and 13% for 53 coordination numbers. Between like materials the Tauc gap did no better than predicting no change. There were too few cases to judge dielectric constant κ. No formation energy or thermal conductivity was compared.", "properties": {"density": {"bar": "met", "least_change_taken_as_resolved": "10%"}, "Young's modulus": {"bar": "missed, with an error in a change of 20%, against a bar of 13% and 44% for predicting no change", "least_change_taken_as_resolved": "22%"}, "refractive index": {"bar": "missed, with an error in a change of 11%, against a bar of 3.5% and 22% for predicting no change", "least_change_taken_as_resolved": "13%"}, "mean bond length": {"bar": "missed, with an error in a change of 2.7% among films, against a bar of 2% and 22% for predicting no change", "least_change_taken_as_resolved": "4%"}, "mean coordination number": {"bar": "missed, with an error in a change of 13% (15% among films), against a bar of 10% and 69% for predicting no change", "least_change_taken_as_resolved": "17%"}}, "failed": {"Tauc gap, between like materials": "an error in a change of 29%, against a bar of 9% and 24% for predicting no change"}}, "atoms_in_the_cell": {"Sb": 4, "Se": 88, "Te": 5}, "density_g_per_cm3": 4.415, "youngs_modulus_gpa": 13.121, "mean_coordination": 2.041, "mean_bond_length_angstrom": 2.407, "formation_energy_ev_per_atom": 0.062, "static_dielectric_constant": 9.478, "refractive_index": 2.795, "tauc_gap_ev": 1.344, "bulk_modulus_gpa": 10.835, "shear_modulus_gpa": 5.053, "electronic_dielectric_constant": 7.543, "hse06_gap_between_levels_at_gamma_ev": 1.614, "failures": [], "structure_from_the_learned_potential": {"cubic_cell_side_angstrom": 14.446, "positions_angstrom": {"Sb": [[3.407, 4.322, 1.643], [11.827, 10.129, 13.655], [7.24, 12.079, 2.756], [10.127, 4.419, 5.271]], "Se": [[6.332, 2.896, 7.089], [0.725, 6.781, 3.078], [14.345, 0.965, 5.34], [0.534, 1.217, 0.283], [0.914, 4.558, 2.3], [4.316, 5.317, 3.847], [2.412, 8.81, 7.866], [3.086, 11.071, 7.231], [4.022, 14.297, 7.836], [2.986, 3.105, 9.471], [9.798, 5.071, 1.889], [11.14, 5.733, 7.278], [12.046, 4.854, 1.276], [0.565, 5.914, 12.254], [11.603, 13.2, 9.742], [6.625, 1.534, 13.75], [2.849, 9.449, 11.993], [12.357, 8.479, 1.143], [7.087, 7.619, 5.784], [9.179, 6.306, 8.435], [12.212, 12.698, 3.647], [5.354, 5.857, 8.915], [8.685, 10.793, 14.317], [7.325, 11.519, 9.659], [12.447, 6.551, 14.189], [5.029, 7.21, 10.791], [10.118, 0.298, 10.825], [6.623, 2.485, 4.794], [3.529, 11.235, 4.961], [10.52, 1.231, 0.835], [0.873, 6.463, 5.41], [2.864, 0.858, 4.104], [8.638, 2.681, 7.96], [7.996, 9.412, 8.953], [8.052, 2.464, 12.124], [5.322, 0.072, 9.737], [7.774, 14.042, 6.263], [13.317, 8.771, 11.944], [11.35, 9.34, 8.831], [12.702, 1.863, 4.01], [6.135, 8.688, 7.581], [8.623, 4.292, 9.613], [3.589, 8.311, 1.372], [12.624, 4.159, 4.632], [9.913, 6.55, 3.743], [13.571, 10.156, 6.154], [1.36, 13.317, 9.679], [6.424, 9.077, 3.996], [0.688, 2.143, 12.569], [0.625, 10.435, 2.76], [6.528, 4.556, 3.665], [9.623, 9.186, 12.714], [7.132, 7.371, 11.807], [5.64, 9.247, 0.678], [13.639, 12.056, 1.905], [12.21, 8.703, 4.895], [9.569, 0.843, 2.935], [10.13, 13.945, 6.295], [6.2, 11.189, 11.669], [1.996, 4.085, 12.775], [13.223, 0.322, 7.381], [14.225, 3.356, 8.623], [4.027, 14.31, 11.754], [11.791, 1.768, 11.528], [0.02, 5.702, 8.516], [11.164, 13.605, 14.347], [1.947, 10.359, 13.923], [13.691, 9.11, 8.209], [8.943, 4.351, 13.206], [1.494, 6.471, 10.172], [10.199, 9.909, 5.002], [1.71, 12.243, 3.944], [4.515, 1.9, 12.804], [2.962, 7.29, 6.199], [0.106, 11.511, 10.744], [7.119, 5.774, 13.575], [9.28, 12.793, 13.175], [0.359, 13.018, 7.615], [3.577, 6.383, 0.052], [3.952, 11.178, 10.867], [10.389, 11.284, 3.107], [10.42, 12.288, 7.969], [2.147, 13.974, 0.365], [7.115, 11.975, 5.386], [0.317, 12.015, 12.972], [7.385, 0.205, 2.399], [4.76, 12.386, 1.863], [5.187, 3.771, 9.979]], "Te": [[7.357, 7.838, 1.921], [3.198, 2.231, 7.109], [11.795, 3.439, 9.551], [11.456, 7.571, 10.642], [4.053, 0.462, 2.009]]}}, "structure_relaxed_by_dft": {"cubic_cell_side_angstrom": 14.481, "positions_angstrom": {"Sb": [[3.467, 4.465, 1.608], [11.893, 10.132, 13.711], [7.245, 12.108, 2.758], [10.275, 4.317, 5.287]], "Se": [[6.278, 2.982, 7.155], [0.793, 6.807, 3.113], [14.351, 0.843, 5.275], [0.568, 1.373, 0.392], [0.971, 4.597, 2.335], [4.371, 5.461, 3.813], [2.399, 8.886, 7.866], [3.27, 11.061, 7.21], [3.97, 14.359, 7.8], [2.968, 3.16, 9.489], [9.809, 4.996, 1.816], [11.246, 5.755, 7.232], [12.074, 4.808, 1.184], [0.745, 5.988, 12.174], [11.515, 13.188, 9.72], [6.604, 1.45, 13.782], [2.741, 9.591, 11.943], [12.407, 8.417, 1.111], [7.382, 7.655, 5.906], [9.3, 6.299, 8.41], [12.184, 12.72, 3.68], [5.552, 5.763, 8.989], [8.702, 10.791, 14.322], [7.422, 11.558, 9.84], [12.474, 6.515, 14.147], [5.004, 7.23, 10.749], [10.075, 0.293, 10.783], [6.607, 2.595, 4.848], [3.551, 11.251, 4.906], [10.402, 1.23, 0.847], [0.964, 6.517, 5.457], [2.92, 0.847, 4.134], [8.572, 2.687, 8.043], [8.024, 9.392, 9.169], [7.965, 2.493, 12.18], [5.31, 0.064, 9.681], [7.631, 14.031, 6.293], [13.383, 8.831, 11.948], [11.411, 9.356, 8.79], [12.812, 1.853, 3.906], [6.3, 8.639, 7.703], [8.835, 4.316, 9.652], [3.683, 8.439, 1.615], [12.769, 4.122, 4.63], [9.962, 6.418, 3.718], [13.671, 10.17, 6.123], [1.286, 13.501, 9.686], [6.547, 9.016, 4.102], [0.7, 2.218, 12.689], [0.578, 10.503, 2.709], [6.574, 4.674, 3.708], [9.686, 9.222, 12.703], [7.006, 7.481, 11.919], [5.742, 9.275, 0.804], [13.632, 12.167, 1.926], [12.321, 8.734, 4.843], [9.58, 0.773, 2.995], [10.003, 14.031, 6.306], [6.123, 11.19, 11.728], [2.103, 4.129, 12.751], [13.12, 0.174, 7.268], [14.333, 3.189, 8.624], [4.029, 14.329, 11.7], [11.74, 1.741, 11.555], [0.023, 5.538, 8.518], [11.084, 13.689, 14.359], [2.009, 10.56, 13.884], [13.733, 9.092, 8.187], [8.787, 4.428, 13.259], [1.62, 6.364, 10.035], [10.261, 9.838, 4.961], [1.685, 12.246, 3.97], [4.479, 1.835, 12.864], [3.044, 7.234, 6.37], [0.058, 11.682, 10.801], [6.953, 5.841, 13.643], [9.173, 12.847, 13.232], [0.325, 13.013, 7.641], [3.308, 6.675, 0.163], [3.942, 11.215, 10.74], [10.426, 11.256, 3.083], [10.308, 12.322, 7.938], [2.061, 14.052, 0.415], [7.117, 11.925, 5.399], [0.197, 12.12, 13.03], [7.35, 0.207, 2.526], [4.763, 12.38, 1.821], [5.19, 3.715, 10.076]], "Te": [[7.468, 7.8, 1.989], [3.197, 2.305, 7.122], [11.9, 3.387, 9.586], [11.548, 7.626, 10.645], [4.032, 0.408, 2.021]]}}, "run_times": ["melt and quench on a learned NEP in LAMMPS, and an anneal on PET-MAD-S 1.6, 6 runs (97 to 102 atoms): 864 to 1,047 s each on 4 vCPUs (AMD EPYC).", "r²SCAN+rVV10 relaxation in VASP, 6 runs (97 to 102 atoms): 481 to 3,377 s each on 16 vCPUs (AMD EPYC, Intel Xeon).", "r²SCAN response to a field in VASP, 3 runs (97 to 102 atoms): 1,640 to 2,433 s each on 16 vCPUs (AMD EPYC, Intel Xeon).", "r²SCAN+rVV10 force constants in VASP, 2 runs (97 to 102 atoms): 324 to 562 s each on 16 vCPUs (AMD EPYC).", "r²SCAN+rVV10 elastic constants in VASP, 5 runs (97 to 102 atoms): 701 to 1,330 s each on 16 vCPUs (AMD EPYC, Intel Xeon).", "HSE06 levels in VASP, 4 runs (97 to 102 atoms): 132 to 1,273 s each on 16 vCPUs (AMD EPYC, Intel Xeon).", "r²SCAN optical spectrum in VASP, 4 runs (97 to 102 atoms): 319 to 632 s each on 16 vCPUs (AMD EPYC, Intel Xeon).", "r²SCAN response to a field in VASP, with no result: 83 s on 16 vCPUs (AMD EPYC).", "r²SCAN+rVV10 force constants in VASP, with no result: 538 s on 16 vCPUs (AMD EPYC).", "r²SCAN+rVV10 elastic constants in VASP, with no result: 323 s on 16 vCPUs (AMD EPYC)."]}